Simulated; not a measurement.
{"formula": "Cu2MgSiS4", "space_group": "Pmn2_1", "property": "second-order optical susceptibility", "method": {"name": "r²SCAN perturbation theory to third order, for the electrons at low frequency with the ions held", "program": "The DFT code for the response and 0.2.0 for the crystal's structure, with our own scripts for the figures over directions", "known_error": "In our tests on 17 crystals with gaps over 1.5 eV in r²SCAN, a main entry was typically 15% from the one measured with infrared light and at worst 3 times it, in NaNO₂, and small entries were far rougher."}, "notes": ["The response has local fields but no excitons, and keeps r²SCAN's own gap, which is about 2.2 eV on its k-mesh, though a mesh can miss the band edges.", "d is half of χ⁽²⁾, in Voigt's notation with x, y and z along a, b and c. Symmetry, and Kleinman's at low frequency, gives the entries that aren't listed, and all change sign in the inverted crystal.", "A powder's d is Kurtz and Perry's root mean square over orientations, which ignores phase matching. The largest d is a size, without its sign.", "Where copper's 3d shell is filled, it lies too high in r²SCAN, which tends to make the gap far too narrow, so the electrons' response may be several times too large.", "The remaining notes are on the crystal's structure and ground state.", "r²SCAN puts Cu's and Ag's filled d levels too high, so such a compound's gap is typically 0.6 to 1.1 eV too narrow, and can close."], "structure": {"cell": {"a": 7.543, "b": 6.405, "c": 6.17}, "sites": [["Cu", "4b", 0.2479, 0.1767, 0], ["Mg", "2a", 0, 0.3438, 0.4894], ["Si", "2a", 0, 0.6782, 0.9919], ["S", "2a", 0, 0.3589, 0.8887], ["S", "2a", 0, 0.6953, 0.3389], ["S", "4b", 0.2284, 0.8381, 0.8691]], "relaxed_in": "r²SCAN", "starting_structure": "a measured one from the Crystallography Open Database"}, "values": {"powder_d_pm_per_V": 2.63, "largest_d_with_pump_and_harmonic_polarised_alike_pm_per_V": 4.36, "light_polarised_for_that_d": "at θ = 55° from z and φ = 0° from x", "d_pm_per_V": {"d31": 3.82, "d32": 1.04, "d33": -0.25}, "refractive_indices_for_light_polarised": {"along a": 2.406, "along b": 2.474, "along c": 2.487}, "miller_ratio_pm_per_V": 0.021}, "ground_state": {"method": "r²SCAN", "program": "dft", "energy_above_hull_meV_per_atom": 2, "magnetic_order": "none"}, "notes_on_the_results": {"notes": ["Miller's ratio is the powder's d over the cube of the mean linear susceptibility. The run bounds its own numerical error at 0.02 pm/V in an entry of d, which leaves out the errors of the cutoff and the PAW data.", "The structure was relaxed with older ones."]}, "run_times": {"this_property": ["r²SCAN DFPT Raman tensors and χ⁽²⁾ with their ground state (16 atoms, 48 k-points, further k-points of its own for the field's response): 5.7 min on 16 vCPUs (Intel Xeon)."]}}